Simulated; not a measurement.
{"material": "amorphous Zn₃₆Mg₂₇Sn₂₂In₁₅ oxide", "nominal_atomic_percent": {"In": 6.54, "Mg": 11.76, "O": 56.43, "Sn": 9.59, "Zn": 15.69}, "how_its_cells_were_made": "The learned potential PET-MAD-S 1.6 cooled 6 melts of about 101 atoms (starting temperature 3100 to 3700 K) at 68 to 220 K/ps, with its pressure corrected to DFT's, to 45% of their starting temperature, and then to 300 K in a few ps. VASP, in r²SCAN+rVV10 without spin, then relaxed each glass's atoms and volume at 0 K. Springs kept the hot anions from pairing. So fast a quench leaves more disorder than a real glass has, and the composition may really crystallise or unmix.", "cells": 6, "density": {"method": "The volume that VASP's r²SCAN+rVV10 gave after the learned potential's quench.", "known_error": "It was 4% from the measured density (root mean square) in 45 oxide glasses and dense films.", "g_per_cm3": 5.58}, "thermal_conductivity": {"method": "Calculated by the harmonic theory of Allen and Feldman, in r²SCAN+rVV10 without spin, by our plane-wave PAW DFT code. That relaxed each cell's atoms again at its volume, to 0.003 eV/Å, and found its force constants by perturbation theory, at 500 eV and Γ. They were interpolated to 4×4×4 wavevectors, with the long-ranged forces of the Born charges. A mode's diffusivity sums its couplings to the others by the heat flux, and we gave that sum's delta function a Gaussian's standard deviation of 1.1 meV, which is four spacings of the lower half of the modes. The modes have Bose–Einstein statistics, and the structure is frozen at every temperature. Anharmonicity, the long free paths of sound waves, any electrons' heat and a film's interfaces are left out.", "known_error": "It usually reads low, and it failed its check on films. For about 55 bulk oxide glasses at room temperature, it gave a median 0.8 of the measured value, and 0.65 to 1.1 for eight in ten. About a quarter of those were measured as diffusivities, which we multiplied by our own heat capacities. For 19 oxide and nitride films the median was 0.8 too, but that range was 0.5 to 1.6, and it predicted the changes between one laboratory's films no better than assuming none. In–Zn and In–Ga–Zn oxides read 0.45 to 0.75, and no oxide of Hf or Zr could be checked. Other temperatures are nearly unchecked, and the cold values can be much lower still, as Si₃N₄'s was at 100 K.", "numerical_tests": "In tests on three to fourteen oxide cells each, other k-points, a higher cutoff or HSE06 moved the value at 300 K by under 2%. Twice the atoms moved Al₂O₃'s by 2%, and SiO₂'s by −1 ± 8%. VASP's force constants, with our own sum, agreed within 3% in two cells.", "cautions": ["Some of these results are doubtful; see the notes after them."], "at_300_k_w_per_m_k": 0.824, "its_standard_error_over_the_cells": 0.007, "by_cell_at_300_k_w_per_m_k": {"1": 0.824, "2": 0.813, "3": 0.856, "4": 0.817, "5": 0.817, "6": 0.817}, "thermal_diffusivity_at_300_k_mm2_per_s": 0.313, "by_temperature_w_per_m_k": {"100 K": 0.438, "150 K": 0.592, "200 K": 0.699, "250 K": 0.773, "300 K": 0.824, "400 K": 0.885, "500 K": 0.918, "600 K": 0.938}, "notes_on_the_results": {"cautions": ["In cell 5, the Bragg reflections are near or over our limit for a glass, so there may be some crystalline order.", "In cell 2, some interpolated modes away from Γ are imaginary, and are left out."]}}, "minimum_thermal_conductivity": {"method": "Cahill and Pohl's formula, for comparison, with the speeds of sound from Voigt's averages of VASP's r²SCAN+rVV10 elastic constants. For those a learned potential proposed how the ions follow a strain.", "known_error": "For about 75 oxides and nitrides, the value at 300 K was a median 1.0 times the measured one, and 0.7 to 1.6 for eight in ten. Such cells' Young's moduli average about a fifth under the measured ones, so the speeds are probably a tenth low.", "longitudinal_and_transverse_speeds_km_per_s": [5.35, 2.79], "at_300_k_w_per_m_k": 1.0, "at_high_temperature_w_per_m_k": 1.1}, "thermodynamics": {"method": "Our harmonic sums over the same r²SCAN+rVV10 modes of our DFT code, at constant volume.", "known_error": "They weren't checked against measurements. They leave out anharmonicity, expansion, the glass transition and the configurational entropy.", "heat_capacity_j_per_g_k": {"100 K": 0.198, "150 K": 0.298, "200 K": 0.375, "250 K": 0.432, "300 K": 0.472, "400 K": 0.522, "500 K": 0.549, "600 K": 0.565}, "vibrational_entropy_at_300_k_j_per_k_and_mole_of_atoms": 20.6, "zero_point_energy_mev_per_atom": 64.1}, "vibrations": {"method": "Our sums over the same harmonic r²SCAN+rVV10 modes and Allen–Feldman diffusivities of our DFT code, with the cells pooled. A participation ratio is 1 where all atoms share a mode's energy equally.", "known_error": "They weren't checked against measurements. In four cells of various glasses, VASP's wavenumbers agreed within about 5 cm⁻¹ (root mean square). So small a cell describes the lowest band poorly, and overstates a localised mode's participation ratio.", "columns": ["per cent of the modes", "their mean diffusivity in mm²/s", "per cent of the conductivity at 300 K", "their mean participation ratio at Γ", "per cent of the infrared intensity at Γ, by the Born charges of every cell"], "by_wavenumber_per_cm": {"0 to 50": [1.4, 1.031, 5.7, 0.2, 0.1], "50 to 100": [8.0, 0.478, 15.6, 0.25, 1.1], "100 to 150": [11.0, 0.401, 17.7, 0.3, 1.8], "150 to 200": [9.3, 0.364, 13.2, 0.35, 3.2], "200 to 250": [8.1, 0.301, 9.1, 0.39, 5.1], "250 to 300": [7.5, 0.253, 6.8, 0.37, 8.4], "300 to 350": [7.7, 0.241, 6.3, 0.34, 9.9], "350 to 400": [7.5, 0.233, 5.5, 0.31, 12.6], "400 to 450": [7.3, 0.238, 5.1, 0.31, 18.0], "450 to 500": [7.3, 0.244, 4.8, 0.31, 13.6], "500 to 550": [6.6, 0.236, 3.9, 0.27, 8.9], "550 to 600": [6.1, 0.212, 2.9, 0.24, 7.1], "600 to 650": [5.3, 0.18, 2.0, 0.18, 4.3], "650 to 700": [4.2, 0.139, 1.1, 0.11, 3.5], "700 to 750": [2.1, 0.085, 0.3, 0.06, 1.9], "750 to 800": [0.5, 0.023, 0.0, 0.03, 0.5]}}, "dielectric_response": {"method": "Perturbation theory in r²SCAN+rVV10 by our DFT code, on a shifted 2×2×2 mesh, with the ions' part from the harmonic modes at Γ. One soft mode can dominate that part in a cell, so these are medians over every cell.", "known_error": "These weren't themselves checked against measurements. In 356 oxide cells both constants were a median 2% above those of a method in VASP, whose static constant erred by about 25% against measured oxides. That one was 1.6 to 1.8 times too high for five of nine films with much La or Zr, and only 0.4 to 0.6 of the four highest measured constants, those of Nb₂O₅, SrTa₂O₆, LaLuO₃ and a bismuth borate.", "electronic_dielectric_constant": 3.98, "static_dielectric_constant": 13.1, "mean_born_charges_e": {"In": 3.16, "Mg": 2.07, "O": -2.04, "Sn": 3.84, "Zn": 2.1}}, "notes_on_the_results": {"remarks": ["1 of the 6 melts showed Bragg peaks at first, and ended amorphous only when cooled again, faster."]}, "run_times": ["r²SCAN+rVV10 relaxation, perturbation theory with a field and Allen–Feldman sums in our DFT code, 6 runs (99 to 103 atoms): 588 to 711 s each on 16 vCPUs (AMD EPYC)."]}